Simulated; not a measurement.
{"formula": "Na4ThNp3S8", "space_group": "R-3m", "property": "relaxed structure and formation energy", "method": {"name": "r²SCAN", "program": "dft", "known_error": "On compounds of Pa to Cm in our tests, with or without rVV10, it missed over 50 measured formation enthalpies by 0.07 to 0.08 eV per atom and 147 volumes by 2.2% on average."}, "notes": ["A learned potential took the relaxation's first steps, and DFT finished it. No distortion of lower symmetry was looked for, except any that an order of spins or orbitals brings, so the crystal may be unstable against one.", "The values with spin–orbit coupling rest on a further run, with no atom moved and the spins started along c. All the others leave it out. With Pa to Cm we haven't tested the coupling's effect on the formation energy against measurement, and it can differ much between functionals and between programs.", "The hull is built from a list of measured and predicted phases of these elements, in the same method. Most of those were relaxed by a learned potential and then loosely by DFT, which in a few left the potential's cell as it was.", "In our tests the cohesive energies of Th to Cm missed by up to 1 eV per atom.", "The states at the Fermi level are averaged over about 0.1 eV.", "A label such as Na1 counts that element's sites, in the structure's order.", "The formation energy is relative to bcc Na, fcc Th, α-Np and orthorhombic S₈.", "Our list of phases has no other structure of this formula, so none was compared.", "A partly filled 5f shell has several states in r²SCAN, and a calculation can end in one that is up to 0.1 eV per atom above the lowest, with another gap and another ranking of the magnetic orders. In our tests, r²SCAN's volumes for metals with moments on uranium, plutonium or americium ran from 6% too small to 15% too large.", "The moments on neptunium are the spins alone, without the orbital moment, which opposes the spin and is usually as large or larger. The real moments on neptunium, and their order, may be quite different, and in many such metals they vanish.", "Thorium and neptunium have no stable isotopes, so this crystal is radioactive.", "r²SCAN can give a metal moments that are too large, or that the real one lacks, and can choose the wrong order."], "caution": "Some of these results are doubtful; see the notes after them.", "structure": {"cell": {"a": 8.157, "c": 19.992}, "sites": [["Na", "3a", 0, 0, 0], ["Na", "9e", 0.5, 0, 0], ["Th", "3b", 0, 0, 0.5], ["Np", "9d", 0.5, 0, 0.5], ["S", "6c", 0, 0, 0.2449], ["S", "18h", 0.1682, 0.8318, 0.0878]], "relaxed_in": "r²SCAN", "before_relaxation": {"source": "a calculated one from the Alexandria database", "space_group": "R-3m", "cell": {"a": 8.076, "c": 20.086}, "sites": [["Na", "3a", 0, 0, 0], ["Na", "9e", 0.5, 0, 0], ["Th", "3b", 0, 0, 0.5], ["Np", "9d", 0.5, 0, 0.5], ["S", "6c", 0, 0, 0.2411], ["S", "18h", 0.1661, 0.8339, 0.0891]]}}, "values": {"formation_energy_eV_per_atom": -1.922, "energy_above_hull_meV_per_atom": 20, "cohesive_energy_eV_per_atom": 4.86, "band_gap_eV": 0.0, "states_at_fermi_level_per_eV_per_atom": 0.35, "unenhanced_sommerfeld_coefficient_mJ_per_K2_per_mol_of_atoms": 0.83, "density_g_per_cm3": 5.59, "volume_Å3_per_atom": 24.0, "magnetic_order": "ferromagnetic", "kind_of_order_is_decided_in_this_method": false, "net_moment_μB_per_formula_unit": 13.0, "formation_energy_with_spin_orbit_eV_per_atom": -1.884, "band_gap_with_spin_orbit_eV": 0.0, "states_at_fermi_level_with_spin_orbit_per_eV_per_atom": 0.32, "dimensions_of_bonding": 3, "is_polar": false, "nearest_neighbours_Å": {"Th–S": 2.82, "Np–S": 2.83, "Na–S": 2.93}, "neighbours": {"Na1": "6 S at 2.95 Å [NaS₆ octahedron]", "Na2": "6 S (4 at 2.93 and 2 at 2.94 Å) [NaS₆ octahedron]", "Th": "6 S at 2.82 Å [ThS₆ octahedron]", "Np": "6 S (2 at 2.83 and 4 at 2.84 Å) [NpS₆ octahedron]", "S1": "3 Np at 2.83 Å and 3 Na at 2.94 Å", "S2": "1 Th at 2.82 Å, 2 Np at 2.84 Å and 3 Na (2 at 2.93 and 1 at 2.95 Å)"}, "lowest_mixture_of_other_formulas": [{"formula": "NaNpS2", "space_group": "R-3m", "share_of_atoms": 0.5, "formation_energy_eV_per_atom": -1.927, "structure_is_from": "OQMD"}, {"formula": "Na2ThS3", "space_group": "C2/m", "share_of_atoms": 0.375, "formation_energy_eV_per_atom": -1.919, "structure_is_by_analogy": true}, {"formula": "NpS", "space_group": "Fm-3m", "share_of_atoms": 0.125, "formation_energy_eV_per_atom": -2.067, "structure_is_from": "the Materials Project"}], "energy_above_that_mixture_meV_per_atom": 20}, "notes_on_the_results": {"notes": ["Through its 6 S, Na1 shares edges with 6 Na and 6 Np, and corners with 6 Th. Through its 6 S, Na2 shares edges with 6 Na, 2 Th and 4 Np, and corners with 6 Np. Through its 6 S, Th shares edges with 6 Na and 6 Np, and corners with 6 Na. Through its 6 S, Np shares edges with 6 Na, 2 Th and 4 Np, and corners with 6 Na.", "The magnetic order is undecided, since the lowest states are too close to rank with confidence.", "Its Fermi level lies about 0.5 eV above a gap of about 0.4 eV, with 1 electron between them for every 16 atoms. DFT can miss strong correlation in the 5f bands of neptunium, so the real states at the Fermi level may be quite different."]}, "run_times": {"relaxation_and_ground_state": ["The learned potential PET-OMat, first guess at the structure, which DFT may not use (16 atoms): 7 s on 4 vCPUs (AMD EPYC).", "r²SCAN single point (16 atoms, 3×3×3 k-mesh, spin-polarised): 4.4 min on 4 vCPUs (Intel Xeon).", "r²SCAN single point, 12 runs (spin-polarised): from 29 s (16 atoms, 5×5×5 k-mesh, light settings) to 15 min (64 atoms, 64 k-points, light settings) on 16 vCPUs (Intel Xeon), summing to 77 min.", "r²SCAN single point (64 atoms, 128 k-points, spin-polarised): 21 min on 32 vCPUs (Intel Xeon).", "r²SCAN relaxation, 2 runs (spin-polarised): 3.7 min (16 atoms, 5×5×5 k-mesh, 6 steps) and 32 min (64 atoms, 36 k-points, 5 steps) on 16 vCPUs (Intel Xeon).", "r²SCAN single point with band energies, 2 runs (16 atoms, 8×8×8 k-mesh, spin-polarised): 8.2 min (bands at 14 k-points) and 10 min (bands at 65 k-points) on 16 vCPUs (Intel Xeon).", "r²SCAN single point with density of states (16 atoms, 4×4×4 k-mesh, 8×8×8 k-mesh for the density of states, spin-polarised): 1.8 min on 16 vCPUs (Intel Xeon).", "r²SCAN+SOC single point with density of states (16 atoms, 4×4×4 k-mesh, 8×8×8 k-mesh for the density of states): 7.5 min on 16 vCPUs (Intel Xeon).", "Together these used 49 vCPU-hours."]}}